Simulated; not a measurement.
{"formula": "Bi2MgO5", "space_group": "P2_1/c", "property": "spin–orbit splittings at the band edges", "method": {"name": "r²SCAN with spin–orbit coupling", "program": "dft", "known_error": "In our tests on 11 semiconductors with no atom heavier than tellurium, r²SCAN's split-off energies were typically 5% under the measured ones (in Carrier and Wei, arXiv:cond-mat/0403409), while its gaps are usually too narrow, and its spin splittings have had only one test against measurement (Sakano et al., arXiv:1205.3005)."}, "notes": ["The bands, and so the gap, were made self-consistent with spin–orbit coupling, with no atom moved.", "The crystal has an inversion, which with time reversal keeps every level twofold, so no band's spins are split.", "Coordinates of k are in the reciprocal axes of the conventional cell.", "The remaining notes are on the crystal's structure and ground state.", "The gap in r²SCAN is typically 20 to 30% too narrow, by our tests."], "caution": "The crystal's structure or ground state is in some doubt; see the notes after the results.", "structure": {"cell": {"a": 5.355, "b": 11.277, "c": 8.261, "beta": 110.1}, "sites": [["Bi", "4e", 0.0388, 0.1382, 0.1122], ["Bi", "4e", 0.2299, 0.5864, 0.9639], ["Mg", "4e", 0.4158, 0.0936, 0.8558], ["O", "4e", -0.0151, 0.5795, 0.1239], ["O", "4e", 0.0473, 0.1652, 0.745], ["O", "4e", 0.253, -0.0108, 0.9885], ["O", "4e", 0.3524, 0.7414, 0.5371], ["O", "4e", 0.4906, 0.5181, 0.8388]], "relaxed_in": "r²SCAN", "starting_structure": "a calculated one from the Alexandria database"}, "values": {"r²SCAN_gap_without_the_coupling_eV": 1.32, "r²SCAN_gap_with_the_coupling_eV": 1.31, "valence_top_at": "near k = (0.48, 0, −0.12)", "conduction_bottom_at": "zone-boundary point k = (0, 0.5, 0.5)", "valence_spin_splitting_meV": 0, "valence_spin_splitting_coefficient_α_eV_Å": 0, "conduction_spin_splitting_meV": 0, "conduction_spin_splitting_coefficient_α_eV_Å": 0}, "ground_state": {"method": "r²SCAN", "program": "dft", "energy_above_hull_meV_per_atom": 97, "magnetic_order": "none"}, "notes_on_the_results": {"notes": ["Without the coupling, neither edge is a threefold level that lies clear of the other bands, so no split-off energy is given.", "The remaining notes are on the crystal's structure and ground state.", "Another structure of this formula, one from the Materials Project in space group Pbca, lies 63 meV per atom below the crystal."]}, "run_times": {"this_property": ["r²SCAN+SOC single point with band energies (32 atoms, 24 k-points, with a search for the band edges over many further k-points): 39 s on 16 vCPUs (AMD EPYC)."]}}